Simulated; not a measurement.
{"formula": "MoSb2O6", "space_group": "P-1", "property": "spin–orbit splittings at the band edges", "method": {"name": "r²SCAN with spin–orbit coupling", "program": "dft", "known_error": "In our tests on 11 semiconductors with no atom heavier than tellurium, r²SCAN's split-off energies were typically 5% under the measured ones (in Carrier and Wei, arXiv:cond-mat/0403409), while its gaps are usually too narrow, and its spin splittings have had only one test against measurement (Sakano et al., arXiv:1205.3005)."}, "notes": ["The bands, and so the gap, were made self-consistent with spin–orbit coupling, with no atom moved.", "The crystal has an inversion, which with time reversal keeps every level twofold, so no band's spins are split.", "Coordinates of k are in the reciprocal axes of the conventional cell.", "The remaining notes are on the crystal's structure and ground state.", "The gap in r²SCAN is typically 20 to 30% too narrow, by our tests."], "structure": {"cell": {"a": 7.534, "b": 7.561, "c": 10.18, "alpha": 70.37, "beta": 70.96, "gamma": 83.29}, "sites": [["Mo", "2i", 0.2229, 0.2765, 0.0152], ["Mo", "2i", 0.2725, 0.7799, -0.001], ["Sb", "2i", 0.0614, 0.1256, 0.6752], ["Sb", "2i", 0.1314, 0.5622, 0.6706], ["Sb", "2i", 0.3806, 0.9202, 0.3349], ["Sb", "2i", 0.4228, 0.3717, 0.3332], ["O", "2i", 0.0219, 0.7345, 0.9405], ["O", "2i", 0.0841, 0.728, 0.1856], ["O", "2i", 0.1278, 0.798, 0.4325], ["O", "2i", 0.1953, 0.3739, 0.5638], ["O", "2i", 0.2363, 0.0232, 0.9413], ["O", "2i", 0.2437, 0.0831, 0.183], ["O", "2i", 0.2568, 0.4689, 0.0643], ["O", "2i", 0.2724, 0.4, 0.8133], ["O", "2i", 0.3088, 0.1146, 0.4353], ["O", "2i", 0.3859, 0.6879, 0.5611], ["O", "2i", 0.3983, 0.7556, 0.8162], ["O", "2i", 0.469, 0.7628, 0.0596]], "relaxed_in": "r²SCAN", "starting_structure": "a measured one from the Crystallography Open Database"}, "values": {"r²SCAN_gap_without_the_coupling_eV": 1.75, "r²SCAN_gap_with_the_coupling_eV": 1.75, "valence_top_at": "near k = (0.08, 0.08, 0.25)", "conduction_bottom_at": "zone-boundary point k = (0, 0, 0.5)", "valence_spin_splitting_meV": 0, "valence_spin_splitting_coefficient_α_eV_Å": 0, "conduction_spin_splitting_meV": 0, "conduction_spin_splitting_coefficient_α_eV_Å": 0}, "ground_state": {"method": "r²SCAN", "program": "dft", "energy_above_hull_meV_per_atom": 0, "magnetic_order": "none"}, "notes_on_the_results": {"notes": ["Without the coupling, neither edge is a threefold level that lies clear of the other bands, so no split-off energy is given."]}, "run_times": {"this_property": ["r²SCAN+SOC single point with band energies (36 atoms, 18 k-points, with a search for the band edges over many further k-points): 60 s on 16 vCPUs (AMD EPYC)."]}}